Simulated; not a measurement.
{"formula": "Y3Ni2PdAl3", "space_group": "P-62m", "property": "relaxed structure and formation energy", "method": {"name": "r²SCAN", "program": "dft", "known_error": "On alloys and other crystals with few anions or none in our tests, it missed measured formation enthalpies by 0.05 eV per atom and volumes by 1.5% on average. Its competing phases and elements may have used any of our builds. Put on one zero, their energies agreed within 0.13 meV per atom in nine of ten, but about one magnetic run in fifty ended in another state."}, "notes": ["A learned potential took the relaxation's first steps, and DFT finished it. No distortion of lower symmetry was looked for, except any that an order of spins or orbitals brings, so the crystal may be unstable against one.", "The hull is built from a list of measured and predicted phases of these elements, in the same method. Most of those were relaxed by a learned potential and then loosely by DFT, which in a few left the potential's cell as it was.", "In our tests the cohesive energies of 22 transition metals missed by 0.4 eV per atom on average, and a compound carries its elements' errors in proportion.", "The states at the Fermi level are averaged over about 0.1 eV.", "Our list of phases has no other structure of this formula, so none was compared."], "values": {"formation_energy_eV_per_atom": -0.668, "energy_above_hull_meV_per_atom": 41, "cohesive_energy_eV_per_atom": 4.73, "band_gap_eV": 0.0, "states_at_fermi_level_per_eV_per_atom": 0.76, "unenhanced_sommerfeld_coefficient_mJ_per_K2_per_mol_of_atoms": 1.8, "density_g_per_cm3": 5.63, "volume_Å3_per_atom": 18.73, "magnetic_order": "none", "dimensions_of_bonding": 3, "is_polar": false, "nearest_neighbours_Å": {"Pd–Al": 2.6, "Ni–Al": 2.72, "Y–Ni": 2.88}, "neighbours": {"Y": "4 Ni at 2.88 Å, 1 Pd at 2.98 Å, 6 Al (2 at 3.06 and 4 at 3.24 Å) and 4 Y at 3.66 Å", "Ni": "3 Al at 2.72 Å and 6 Y at 2.88 Å", "Pd": "6 Al at 2.60 Å and 3 Y at 2.98 Å", "Al": "2 Pd at 2.60 Å, 2 Ni at 2.72 Å, 2 Al at 2.98 Å and 6 Y (2 at 3.06 and 4 at 3.24 Å)"}, "shortest_distances_of_other_pairs_Å": {"Ni–Ni": 3.91, "Pd–Pd": 3.91}, "lowest_mixture_of_other_formulas": [{"formula": "Y3NiPd2Al3", "space_group": "P-62m", "share_of_atoms": 0.5, "formation_energy_eV_per_atom": -0.819, "structure_is_from": "our own calculations"}, {"formula": "YNiAl", "space_group": "Pnma", "share_of_atoms": 0.5, "formation_energy_eV_per_atom": -0.598, "structure_is_by_analogy": true}], "energy_above_that_mixture_meV_per_atom": 41}, "structure": {"cell": {"a": 7.057, "c": 3.909}, "sites": [["Y", "3f", 0.4216, 0, 0], ["Ni", "2d", "1/3", "2/3", 0.5], ["Pd", "1a", 0, 0, 0], ["Al", "3g", 0.7559, 0, 0.5]], "relaxed_in": "r²SCAN", "before_relaxation": {"source": "a calculated one from the Open Quantum Materials Database", "space_group": "P-62m", "cell": {"a": 7.081, "c": 3.898}, "sites": [["Y", "3f", 0.4214, 0, 0], ["Ni", "2d", "1/3", "2/3", 0.5], ["Pd", "1a", 0, 0, 0], ["Al", "3g", 0.7537, 0, 0.5]]}}, "notes_on_the_results": {"notes": ["The formation energy is relative to hcp Y (ferromagnetic in r²SCAN, unlike the real metal; the moments lower that metal by about 40 meV per Y atom), ferromagnetic fcc Ni, fcc Pd (ferromagnetic in r²SCAN, unlike the real metal; the moments lower that metal by about 10 meV per Pd atom) and fcc Al.", "No lower state came from starting with parallel or opposed spins."]}, "run_times": {"relaxation_and_ground_state": ["The learned potential PET-OMat, first guess at the structure, which DFT may not use (9 atoms): 11 s on 4 vCPUs (AMD EPYC).", "r²SCAN single point, 11 runs: from 10 s (9 atoms, 225 k-points, light settings) to 34 s (18 atoms, 5×5×5 k-mesh, spin-polarised, light settings) on 4 vCPUs (AMD EPYC), summing to 3.4 min.", "r²SCAN single point, 3 runs (18 atoms, spin-polarised, light settings): from 26 s to 28 s (both of those: 180 k-points) on 16 vCPUs (AMD EPYC), summing to 80 s.", "r²SCAN relaxation (9 atoms, 270 k-points, 5 steps): 26 s on 4 vCPUs (AMD EPYC).", "r²SCAN relaxation (9 atoms, 637 k-points, 6 steps): 16 s on 16 vCPUs (AMD EPYC).", "r²SCAN single point with band energies (9 atoms, 360 k-points, bands at 144 k-points): 8 s on 16 vCPUs (AMD EPYC).", "Together these used 44 vCPU-minutes."]}}